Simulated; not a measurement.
{"formula": "RbTi2Br9", "space_group": "P2/c", "property": "point defect", "of": {"defect": "interstitial H"}, "method": {"name": "HSE06 supercell at one k-point, with the atoms held where r²SCAN+rVV10 left them after a search in PBEsol, and corrected for its size", "program": "VASP 6.6.1, with our DFT code for the band gap and the permittivities, and pydefect 0.10.1 for the correction"}, "notes": ["Charges from +1 to −1 were calculated, in a supercell of 48 atoms whose images lie 11.6 Å apart. There, at one mean-value k-point, away from Γ, VASP relaxed 13 defect structures with PBEsol, and then, with r²SCAN+rVV10, the best at each charge that the defect held. A relaxation stops, often at its first step in the second functional, once it is predicted to gain under 4 meV more in the first or 8 meV in the second, and that gain is counted. One that runs out of steps may have up to 50 meV left. The size correction (after Kumagai and Oba) uses a static permittivity of 6.6 to 10.7 by axis.", "Each charge's spin was chosen at a k-point that splits degenerate levels, and in PBEsol unless another came close there, so a higher one may be the true one. Only its likeliest places were calculated, so a lower one may have been missed. Only the nearest neighbours are listed, so longer bonds may be left out.", "The remaining notes are on the crystal's structure and ground state.", "The gap of a halide in r²SCAN+rVV10 is typically 25 to 35% too narrow, by our tests."], "caution": "Some of these results are doubtful; see the notes after them.", "structure": {"cell": {"a": 9.571, "b": 6.518, "c": 12.564, "beta": 113.09}, "sites": [["Rb", "2e", 0, 0.0856, 0.25], ["Ti", "4g", 0.3233, 0.245, 0.6321], ["Br", "2f", 0.5, 0.4571, 0.25], ["Br", "4g", 0.1067, 0.3985, 0.6534], ["Br", "4g", 0.2036, 0.0782, 0.0553], ["Br", "4g", 0.2944, 0.4022, 0.4541], ["Br", "4g", 0.4112, 0.0904, 0.8443]], "relaxed_in": "r²SCAN+rVV10", "starting_structure": "a guess, made by putting other elements into another crystal's structure, and relaxing or resizing it with learned potentials"}, "values": {"host_band_gap_eV": 2.69, "stable_charges": [1, 0, -1], "transition_levels": [{"charges": "+1/0", "above_valence_band_eV": 1.87, "below_conduction_band_eV": 0.82}, {"charges": "0/-1", "above_valence_band_eV": 1.97, "below_conduction_band_eV": 0.73}]}, "ground_state": {"method": "r²SCAN+rVV10", "program": "our DFT code", "energy_above_hull_meV_per_atom": 5, "magnetic_order": "none"}, "notes_on_the_results": {"notes": ["VASP then ran HSE06 on three of the defect's structures and on the perfect cell, with the atoms held. Those are the states that were stable in r²SCAN or might become so, and the hybrid hasn't tested any other charge. The valence-band top is the perfect cell's highest level, moved by r²SCAN's step from its k-point to the true top, and the gap of 2.7 eV is HSE06's by our DFT code.", "As the Fermi level rises through the gap, the defect's charge goes from +1 to 0, then −1. (+1/0) lies 1.87 eV above the valence-band top and 0.82 eV below the conduction-band bottom. (0/−1) lies 1.97 eV above the valence-band top and 0.73 eV below the conduction-band bottom.", "Counting from the valence-band top, the study from r²SCAN+rVV10's energies, in the same gap, has (+1/0) at 1.87 eV; (0/−1) at 2.11 eV.", "At a charge of +1, it has 2 Br at 1.62 to 1.86 Å. At a charge of 0, with one unpaired electron and 93% of the atoms' spin on one Ti, it has 2 Br at 1.67 to 1.75 Å. At a charge of −1, with two unpaired electrons and 86% of the atoms' spin on two Ti, it has 2 Br at 1.67 to 1.72 Å.", "At a charge of 0, HSE06 leaves a force of 0.8 eV/Å, net of any in the perfect cell, on an atom, so that state might gain up to some tenths of an eV by relaxing.", "The charge 0 is stable by only 0.05 eV, which is within this method's error, so it may not be stable at all. HSE06 often makes so wide a gap too narrow, by a few tenths of an eV or, in the widest, by over 2 eV, so levels may lie further from one edge or both than is given, and one just inside the true gap may be missed."], "on_the_method": {"known_error": "This sort of defect wasn't checked systematically, but donors' levels deeper than 0.1 eV were 0.3 eV from measured ones on average, and anion vacancies' 0.5 eV."}}, "run_times": {"this_property": ["Our DFT code, r²SCAN single point (24 atoms, 12 k-points): 10 s on 4 vCPUs (Intel Xeon).", "Our DFT code, r²SCAN single point (24 atoms, 60 k-points): 14 s on 16 vCPUs (Intel Xeon).", "Our DFT code, r²SCAN single point with band energies, 4 runs (24 atoms): from 10 s (45 k-points, bands at 4 k-points) to 16 s (12 k-points, bands at 55 k-points) on 16 vCPUs, summing to 54 s.", "Our DFT code, HSE06 single point with band energies (24 atoms, 12 k-points, bands at 3 k-points): 2.4 min on 32 vCPUs (Intel Xeon).", "Our DFT code, r²SCAN DFPT Γ-point phonons, permittivity and Born charges with their ground state (24 atoms, 24 k-points, further k-points of its own for the field's response): 94 s on 16 vCPUs (AMD EPYC).", "pydefect, finite-size charge corrections, 15 runs: 2 to 3 s each on 4 vCPUs, summing to 34 s.", "Its runs, timed or not, include those on the perfect crystal, and the semilocal search for the defect's structures."]}}